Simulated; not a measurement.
{"material": "a (001) superlattice of rutile TiO₂ and GeO₂, with 7 and 1 planes of cations in turn, stress-free", "wanted": "its permittivity, soft modes and gap, as a capacitor's dielectric", "series": ["a (001) superlattice of rutile TiO₂ and another oxide, with 7 and 1 planes of cations in turn, stress-free: that oxide changes", "a (001) superlattice of rutile TiO₂ and GeO₂, stress-free: the number of planes of each changes", "a (hkl) superlattice of rutile TiO₂ and GeO₂, with 7 and 1 planes of cations in turn, stress-free: the layers' plane changes"], "method": "Plane-wave PAW DFT in VASP 6.6.1 (a patched build, r10), at 0 K and without spin, in a neutral periodic cell, Ti₇GeO₁₆. It has a cutoff of 600 eV, mostly the GW potentials, a correction for Pulay stress, and 16 k-points, moved a quarter of a step off Γ. The learned potential PET-MAD searched for distortions from 34 shaken starts, and PBEsol relaxed its lowest minimum. Each functional relaxed the atoms and the lattice itself, and went on downhill wherever a vibration at Γ was unstable, alone or with a strain, whose stiffness was taken from the learned potential. So only distortions with this cell's period were tried. Force constants are by central differences: along all 69 directions in PBEsol, and along the soft and polar ones (15 in r²SCAN+rVV10 and 16 in the LDA) in the others, with PBEsol's between the rest. Optical permittivities and Born charges are by perturbation theory, which VASP doesn't have for meta-GGAs. So each permittivity that is labelled r²SCAN+rVV10 has that functional's structure and forces, but PBEsol's optical part and Born charges on that structure. For fields of 1 MV/cm, the atoms are relaxed at fixed strain under the field's forces on their zero-field Born charges, with the symmetry that the field leaves. Gaps are on a finer mesh through Γ. A hybrid's is for the r²SCAN+rVV10 structure, as PBEsol's gap there plus the hybrid's change from it on a coarse mesh. The dielectric-dependent hybrid is PBE0 with its share of exact exchange set to 1 over PBEsol's mean optical permittivity there. In r²SCAN+rVV10 the force on an atom of Ge has a numerical ripple as it crosses the real-space grid. That was measured by sliding the whole crystal rigidly, at one k-point, and taken off the force constants, though some of it remains in the structure and in the values in a field. ", "definitions": "Permittivities are relative and at fixed strain, for one domain with classical ions at 0 K, and have no part from moving walls, hopping defects or carriers. a, b and c are the conventional axes of the ideal rutile structure, as this cell deforms them. Where it shears them, values along a, b and c are along the three perpendicular directions that lie nearest to them. A mean is a third of the trace. A numerical range is for every force constant being 0.1 eV/Å² stiffer or softer, and a permittivity is given as over a value where a direction that carries a dipole is too flat to resolve. The permittivity between two fields is the change in electric displacement over the change in field, each applied to the relaxed cell. An axis's soft mode is the lowest transverse vibration that gives at least a tenth of the ions' permittivity along it, or else the one that gives most. Where several give about a tenth, a slight change in the forces can change which that is. A negative frequency is an imaginary one. A polar distortion is one that allows a polarisation which the ions on their ideal sites wouldn't, and may be only a dopant's off-centring. Shifts are from the nearest ideal sites, less the anions' mean shift. Their polarisation has no part from the electrons, and includes that of the atoms that move around a dopant or vacancy, which isn't ferroelectricity. Space groups hold within 0.012 Å, and coordinations are Hoppe's effective ones. A cell's framework is the bonds of the cations on Ti's sites, up to 1.3 times each one's mean length. The cell counts as its phase while it keeps most of the ideal framework's bonds, gains few others, and keeps roughly its shape, so it may be tilted, distorted, or rebuilt around a dopant.", "known_errors": ["Against measurements, where the first method is judged by marks that were set beforehand. In these checks alone, a cell with any polar distortion counts as having a 1/ε of 0, since none of the measured crystals is ferroelectric.", "1/ε of rutile, anatase, SnO₂ and GeO₂ at room temperature, in r²SCAN+rVV10, PBEsol and the LDA: 7 values are off by a mean 27%, 31% and 21%, or with signs −23%, −31% and −19% (mark 20%). That misses.", "1/ε of rutile, titanates and BaZrO₃ under 50 K, in r²SCAN+rVV10, PBEsol and the LDA: 6 values are off by a mean 32%, 49% and 31%, or with signs −27%, −49% and −2.7% (mark 20%). That misses.", "1/ε between undoped oxides or their axes, in r²SCAN+rVV10, PBEsol and the LDA: 20 changes are off by 23%, 24% and 26% of their mean size (mark 50%); the sign is right in 20, 20 and 20 of 20 (mark 80%). That passes. Scored again afterwards, with each polar cell's own permittivity: 20 changes are off by 24%, 26% and 26% of their mean size; the sign is right in 20, 19 and 20 of 20.", "SrTiO₃'s permittivity between ±1 MV/cm at room temperature, from a fit that is probably extrapolated, and which of two directions in rutile a field lowers more, in r²SCAN+rVV10, PBEsol and the LDA: 1 value is off by 39%, 54% and 17%, or with signs 39%, 54% and 17% (mark 30%); the sign is right in 1, 1 and 1 of 1 (mark 100%). That misses.", "Undoped oxides' soft modes at room temperature, in r²SCAN+rVV10, PBEsol and the LDA: 11 values are off by a mean 17%, 27% and 15%, or with signs −14%, −27% and −9% (mark 15%). That misses.", "Undoped oxides' lattice constants at room temperature, in r²SCAN+rVV10, PBEsol and the LDA: 12 values are off by a mean 0.2%, 0.3% and 1.2%, or with signs −0.2%, −0.3% and −1.2% (mark 0.5%). That passes.", "Undoped oxides' optical permittivity, which for the first method is PBEsol's on its structure, in r²SCAN+rVV10, PBEsol and the LDA: 7 values are off by a mean 15%, 16% and 15%, or with signs 15%, 16% and 15% (mark 10%). That misses.", "Undoped oxides' gaps, mostly optical ones, in HSE06, the dielectric-dependent hybrid, r²SCAN+rVV10, PBEsol and the LDA: 18 values are off by a mean 8%, 6%, 29%, 42% and 40%, or with signs −2.6%, 3.0%, −29%, −42% and −40% (mark 10%); 11 changes are off by 38%, 20%, 38%, 48% and 43% of their mean size (mark 50%); the sign is right in 10, 11, 10, 9 and 10 of 11 (mark 80%). That passes.", "No superlattice has a check against measurements.", "Undoped rutile TiO₂ is much too soft here. Its permittivity in r²SCAN+rVV10 is about 270 along a and 440 along c, against a measured 90 and 167 at room temperature, and 115 and 251 at 4 K (Samara and Peercy). So it probably turns polar too readily with strain or dopants. In PBEsol even the stress-free crystal distorts, by its vibration at (½, ½, ¼), which the real one doesn't.", "A ferroelectric cell's permittivity is that of one frozen domain. So a dopant or strain that makes it more polar can lower it here, and yet raise it at room temperature, by bringing the Curie point nearer. No such permittivity has a check against measurements.", "A finer k-mesh moved a soft mode's force constant by up to 0.1 eV/Å² in rutile, anatase and SrTiO₃, which is about 3% of a permittivity of 100, and 30% of one of 1,000. Equivalent axes can differ by as much. Four cases were repeated whole on finer meshes, which moved their gaps by under 1%.", "In the first 63 repeats in Quantum ESPRESSO, with other potentials, PBEsol's 1/ε differed by a median 3%. Soft crystals differed more: KTaO₃'s permittivity was about 330 here and 2,500 there, and BaO's 109 and 75.", "The learned potential slightly favours polar forms. Of the first 135 cells that were searched again from another seed, two ended lower, by 1 and 4 meV per formula unit. "], "static_permittivity_normal_to_the_layers": {"r²SCAN+rVV10": 165, "PBEsol": 215, "LDA": 161}, "static_permittivity_along_a_b_c": {"r²SCAN+rVV10": [165, 165, 165], "PBEsol": [179, 179, 215], "LDA": [182, 182, 161]}, "mean_static_permittivity": {"r²SCAN+rVV10": 165, "PBEsol": 191, "LDA": 175}, "principal_static_permittivities": {"r²SCAN+rVV10": [147, 165, 183], "PBEsol": [115, 220, 238], "LDA": [138, 157, 230]}, "optical_permittivity_along_a_b_c": {"PBEsol on the r²SCAN+rVV10 structure": [6.91, 6.91, 8.2], "PBEsol": [6.79, 6.79, 8.14], "LDA": [6.97, 6.97, 8.23]}, "normal to the layers": {"static_permittivity's_numerical_range": {"r²SCAN+rVV10": [158, 173], "PBEsol": [203, 230], "LDA": [155, 168]}, "permittivity_between_fields_of_±1_MV_per_cm": {"r²SCAN+rVV10": 148, "PBEsol": 176, "LDA": 147}, "polarisation_gained_in_each_field_uC_per_cm2": {"r²SCAN+rVV10": [13.06, 13.06], "PBEsol": [15.5, 15.5], "LDA": [12.97, 12.97]}, "energy_stored_in_each_field_J_per_cm3": {"r²SCAN+rVV10": [6.2, 6.2], "PBEsol": [7.03, 7.03], "LDA": [6.19, 6.19]}}, "soft_mode_along_a_b_c_per_cm": {"r²SCAN+rVV10": [71, 71, 101], "PBEsol": [58, 58, 93], "LDA": [60, 60, 109]}, "its_share_of_the_ions'_permittivity": {"r²SCAN+rVV10": [0.24, 0.24, 0.17], "PBEsol": [0.41, 0.41, 0.63], "LDA": [0.16, 0.16, 0.48]}, "the_cell's_lowest_and_highest_optical_vibration_per_cm": {"PBEsol": [56, 798]}, "gap_eV": {"r²SCAN+rVV10": 2.17, "PBEsol": 1.81, "LDA": 1.74, "HSE06": 3.4, "dielectric-dependent hybrid": 3.07}, "dielectric-dependent_hybrid's_share_of_exact_exchange": 0.136, "space_group": {"r²SCAN+rVV10": "C2/m", "PBEsol": "C2/m", "LDA": "C2/m"}, "a_b_c_A": {"r²SCAN+rVV10": [4.564, 4.564, 2.944], "PBEsol": [4.575, 4.575, 2.936], "LDA": [4.532, 4.532, 2.915]}, "angles_deg": {"r²SCAN+rVV10": [90.0, 90.0, 89.9], "PBEsol": [89.9, 89.9, 89.8], "LDA": [90.0, 90.0, 89.9]}, "volume_per_formula_unit_A3": {"r²SCAN+rVV10": 30.66, "PBEsol": 30.73, "LDA": 29.94}, "mean_polar_shift_of_Ti_along_a_b_c_A": {"r²SCAN+rVV10": [0.0, 0.0, 0.0], "PBEsol": [0.0, 0.0, 0.0], "LDA": [0.0, 0.0, 0.0]}, "what_explains_them_in_r²SCAN+rVV10": {"by_element": {"Ti": {"mean_bond_A": 1.951, "shortest_bond_A": 1.9, "coordination": 5.9, "largest_shift_A": 0.08, "mean_PBEsol_born_charge_along_a_b_c_e": [6.11, 6.11, 7.33]}, "Ge": {"mean_bond_A": 1.902, "shortest_bond_A": 1.886, "coordination": 6.0, "largest_shift_A": 0.0, "mean_PBEsol_born_charge_along_a_b_c_e": [4.79, 4.79, 5.67]}, "O": {"largest_shift_A": 0.06, "mean_PBEsol_born_charge_along_a_b_c_e": [-2.97, -2.97, -3.56]}}, "framework's_bonds": {"ideal": 48, "lost": 0, "new": 0}, "valence_edge": {"over_the_mean_potential_at_the_oxygen_cores_eV": 122.85, "elements'_shares": {"O": 0.98}}, "conduction_edge": {"over_the_mean_potential_at_the_oxygen_cores_eV": 125.02, "elements'_shares": {"Ti": 0.9, "O": 0.06}}}, "changes": {"from": "rutile TiO₂, stress-free", "1000 over the mean static permittivity": {"r²SCAN+rVV10": 3.0, "PBEsol": 3.1, "LDA": 1.6, "methods_agree_on_the_sign": "yes"}, "the gap, in eV": {"r²SCAN+rVV10": -0.04, "PBEsol": -0.06, "LDA": -0.1, "HSE06": 0.0, "dielectric-dependent hybrid": 0.07, "methods_agree_on_the_sign": "no"}}, "second_code": {"method": "PBEsol in Quantum ESPRESSO 7.5, with PseudoDojo's norm-conserving potentials at 100 Ry, on VASP's PBEsol structure and k-points. It has its own optical permittivity, Born charges and forces, with the ions free only along VASP's responses to fields. A negative inverse means that this structure is unstable there.", "1000_over_each_principal_static_permittivity": {"VASP": [4.2, 4.5, 8.7], "Quantum ESPRESSO": [4.8, 4.9, 9.1]}, "mean_optical_permittivity": {"VASP": 7.24, "Quantum ESPRESSO": 7.16}, "its_pressure_less_VASP's_GPa": -0.5}, "r²SCAN+rVV10_structure": {"cell_A": [[4.564, 0.005, 0.002], [0.005, 4.564, 0.002], [0.004, 0.004, 11.777]], "fractional_positions": {"Ti": "0.0086 0.0086 0.9983; 0.5122 0.5122 0.1240; 0.0079 0.0079 0.2491; 0.5000 0.5000 0.3750; 0.9921 0.9921 0.5009; 0.4878 0.4878 0.6260; 0.9914 0.9914 0.7517", "Ge": "0.5000 0.5000 0.8750", "O": "0.3077 0.3077 0.9956; 0.6934 0.6934 0.9954; 0.1964 0.8057 0.1242; 0.8057 0.1964 0.1242; 0.3057 0.3057 0.2487; 0.6968 0.6968 0.2495; 0.1961 0.8039 0.3750; 0.8039 0.1961 0.3750; 0.3032 0.3032 0.5005; 0.6943 0.6943 0.5013; 0.1943 0.8036 0.6258; 0.8036 0.1943 0.6258; 0.3066 0.3066 0.7546; 0.6923 0.6923 0.7544; 0.2001 0.7999 0.8750; 0.7999 0.2001 0.8750"}}, "run_times": ["a search with the learned potential PET-MAD, 3 runs (24 atoms): 45 to 102 s each on 16 vCPUs (AMD EPYC).", "PBEsol permittivity and Born charges by perturbation theory in Quantum ESPRESSO (24 atoms): 3,268 s on 16 vCPUs (AMD EPYC).", "PBEsol forces on displaced atoms in Quantum ESPRESSO, 3 runs (24 atoms): 826 to 887 s each on 16 vCPUs (AMD EPYC)."]}